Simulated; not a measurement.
{"formula": "MgBeS2", "space_group": "Cm", "property": "spin–orbit splittings at the band edges", "method": {"name": "r²SCAN with spin–orbit coupling", "program": "dft", "known_error": "In our tests on 11 semiconductors with no atom heavier than tellurium, r²SCAN's split-off energies were typically 5% under the measured ones (in Carrier and Wei, arXiv:cond-mat/0403409), while its gaps are usually too narrow, and its spin splittings have had only one test against measurement (Sakano et al., arXiv:1205.3005)."}, "notes": ["The bands, and so the gap, were made self-consistent with spin–orbit coupling, with no atom moved.", "Coordinates of k are in the reciprocal axes of the conventional cell.", "The remaining notes are on the crystal's structure and ground state.", "The gap in r²SCAN is typically 20 to 30% too narrow, by our tests."], "structure": {"cell": {"a": 12.232, "b": 3.672, "c": 6.567, "beta": 99.01}, "sites": [["Mg", "2a", 0, 0, 0], ["Mg", "2a", 0.2405, 0, 0.7218], ["Be", "2a", 0.4886, 0, 0.478], ["Be", "2a", 0.7478, 0, 0.2447], ["S", "2a", 0.2009, 0, 0.0758], ["S", "2a", 0.4408, 0, 0.772], ["S", "2a", 0.6644, 0, 0.5063], ["S", "2a", 0.9237, 0, 0.3229]], "relaxed_in": "r²SCAN", "starting_structure": "a calculated one from the Alexandria database"}, "values": {"r²SCAN_gap_without_the_coupling_eV": 3.78, "r²SCAN_gap_with_the_coupling_eV": 3.77, "valence_top_at": "Γ", "conduction_bottom_at": "zone-boundary point k = (0.5, 0.5, −0.5)", "valence_spin_splitting_meV": 0, "valence_spin_splitting_coefficient_α_eV_Å": 0.08, "conduction_spin_splitting_meV": 0, "conduction_spin_splitting_coefficient_α_eV_Å": "under 0.05"}, "ground_state": {"method": "r²SCAN", "program": "dft", "energy_above_hull_meV_per_atom": 82, "magnetic_order": "none"}, "notes_on_the_results": {"notes": ["Without the coupling, neither edge is a threefold level that lies clear of the other bands, so no split-off energy is given.", "Spins at the valence edge: the band's two branches lie within 1 meV of each other. Near Γ they part by 2αk, with a linear coefficient α of 0.08 eV Å along [0 1 0] and next to nothing across it. The spins keep mostly to one axis, roughly along [2 0 −3]. Their component along it makes up 100% of their squared length, with each direction of k weighted by its splitting squared. Rashba's pattern makes up 54% of the spins' squared length, with the same weights.", "Spins at the conduction edge: the band's two branches lie within 1 meV of each other. Near the zone-boundary point k = (0.5, 0.5, −0.5) they have no splitting that is linear in k, or one with a coefficient under 0.05 eV Å."]}, "run_times": {"this_property": ["r²SCAN+SOC single point with band energies (8 atoms, 72 k-points, with a search for the band edges over many further k-points): 15 s on 16 vCPUs (AMD EPYC)."]}}